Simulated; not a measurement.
{"formula": "InGa2As3", "space_group": "Cc", "property": "orbital make-up of the electronic states", "method": {"name": "r²SCAN+rVV10, with Löwdin's projections of the states", "program": "our DFT code", "known_error": "In our tests on 61 crystals, our DFT code and VASP agreed within 0.05 eV on a centre and 1 point on a share nine times in ten, but another choice of orbitals often changes a share by 10 to 60% of itself, and typically moves a centre by 0.1 eV, or by 0.3 for an early metal's d and 0.7 for a metal's p."}, "notes": ["Our DFT code projects the states on free atoms' orbitals, made orthogonal by Löwdin's method, and our own script averages over energy, so counts and shares are approximate.", "A shell's centre is the mean energy of the middle 80% of its filled states, over all its element's atoms, and its marks are the means around their 10% and 90% points. Its count includes its share of the bonds, so a formally empty shell has one too.", "Energies are from the valence-band top, and states are counted down to −17 eV. A shell may have gaps between its marks, so its centre is a mean and needn't be a level. Weight in a distant band can pull a mark far out, and the centre too.", "The shares of the highest filled and the lowest empty state are means over any states that are degenerate with them. Those within 0.3 eV can differ, since a flatter band nearby can outweigh that state.", "The rest of the states lies in shells that aren't named, such as most elements' outer s, or in no orbital, as between the atoms.", "These states are calculated without spin–orbit coupling, which would split In 5p."], "caution": "Some of these results are doubtful; see the notes after them.", "values": {"filled_shells": {"In 5s": {"electrons_per_atom": 1.0, "centre_eV": -5.9, "lower_mark_eV": -11.3, "upper_mark_eV": -3.0}, "In 5p": {"electrons_per_atom": 1.7, "centre_eV": null, "lower_mark_eV": null, "upper_mark_eV": -1.1}, "Ga 4s": {"electrons_per_atom": 1.1, "centre_eV": -7.03, "lower_mark_eV": -11.8, "upper_mark_eV": -3.7}, "Ga 4p": {"electrons_per_atom": 1.8, "centre_eV": null, "lower_mark_eV": null, "upper_mark_eV": -1.4}, "As 4s": {"electrons_per_atom": 1.5, "centre_eV": -10.9, "lower_mark_eV": -12.7, "upper_mark_eV": -6.8}, "As 4p": {"electrons_per_atom": 3.7, "centre_eV": -2.91, "lower_mark_eV": -6.2, "upper_mark_eV": -1.0}}, "shares_within_0.3_eV_of_the_valence_band_top_percent": {"As 4p": 84, "Ga 4p": 8, "In 5p": 6, "the rest": 2}, "shares_within_0.3_eV_of_the_conduction_band_bottom_percent": {"Ga 4s": 36, "As 4s": 34, "In 5s": 17, "As 4p": 10, "Ga 4p": 2, "In 5p": 1, "the rest": 1}, "shares_of_the_highest_filled_state_percent": {"As 4p": 88, "Ga 4p": 6, "In 5p": 5, "the rest": 2}, "shares_of_the_lowest_empty_state_percent": {"Ga 4s": 40, "As 4s": 39, "In 5s": 20, "the rest": 1}}, "structure": {"cell": {"a": 7.085, "b": 12.293, "c": 7.075, "beta": 109.26}, "sites": [["In", "4a", 0, 0.086, 0], ["Ga", "4a", 0.0003, 0.4169, -0.0001], ["Ga", "4a", 0.4991, 0.246, -0.0007], ["As", "4a", 0.3639, 0.4072, 0.1102], ["As", "4a", 0.3673, 0.24, 0.6302], ["As", "4a", 0.3918, 0.0817, 0.1321]], "relaxed_in": "r²SCAN+rVV10", "starting_structure": "a calculated one from the Alexandria database"}, "ground_state": {"method": "r²SCAN+rVV10", "program": "our DFT code", "energy_above_hull_meV_per_atom": 11, "magnetic_order": "none"}, "notes_on_the_results": {"notes": ["Part of In 5p lies far down, among the s bands, which pull its lower mark down to −11.3 eV, and can pull its centre too, which comes out at −4.16 eV, so neither is given as a value.", "Part of Ga 4p lies far down, among the s bands, which pull its lower mark down to −11.2 eV, and can pull its centre too, which comes out at −4.56 eV, so neither is given as a value.", "At the conduction-band bottom the band is so light that few k-points lie near it, so the shares within 0.3 eV of it may be off by 10 points.", "The remaining notes are on the crystal's structure and ground state.", "At its size, the gap in r²SCAN+rVV10 is typically 20 to 40% too narrow, by our tests, and can be under half the real one."]}, "run_times": {"this_property": ["Our DFT code, r²SCAN+rVV10 single point with density of states (12 atoms, 5×5×5 k-mesh, 900-point k-mesh for the density of states): 2.5 min on 16 vCPUs (AMD EPYC)."]}}